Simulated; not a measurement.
{"formula": "Bi4V2O11", "space_group": "Cm", "property": "Pockels effect", "method": {"name": "r²SCAN perturbation theory for χ⁽²⁾, the Raman tensors, the Born charges and the vibrations at Γ, in a clamped cell at 0 K and at low optical frequency", "program": "The DFT code, with our own scripts for combining those by Veithen, Gonze and Ghosez's formula", "known_error": "In our tests on ten bulk crystals with gaps over 1.5 eV in r²SCAN, a main entry was typically 16% from the measured one and 0.6 to 1.3 times it, but three or four times off against films of AlN and GaN, and other entries were rougher."}, "notes": ["r is in Voigt's notation, with x along a, y along b and z normal to both. Symmetry gives the entries that aren't listed, and all change sign in the inverted crystal.", "Each largest value is over all polarisations of the light and directions of the field. The field's sense, which isn't given, is the one that makes r positive, and its parts' signs follow that.", "A field E changes the refractive index n by −n³rE/2.", "The electrons' and the ions' parts are given for the six largest entries only.", "Where a cation has a lone pair, as Pb, Bi and Sn can, r²SCAN can greatly overstate the polar distortion, as it did in PbTiO₃ and Sn₂P₂S₆.", "The tests that give the known error had no compound of Bi.", "The values leave out spin–orbit coupling.", "The remaining notes are on the crystal's structure and ground state.", "With spin–orbit coupling a gap in r²SCAN is usually too narrow, so it needn't be nearer the real one than the gap without."], "caution": "The crystal's structure or ground state is in some doubt; see the notes after the results.", "structure": {"cell": {"a": 6.054, "b": 14.491, "c": 5.967, "beta": 101.22}, "sites": [["Bi", "4b", 0, 0.1653, 0], ["Bi", "4b", -0.0071, 0.3308, 0.5028], ["V", "2a", 0.4486, 0, 1.0067], ["V", "2a", 0.9811, 0, 0.5337], ["O", "2a", 0.0846, 0, 0.2999], ["O", "2a", 0.2053, 0, 0.7801], ["O", "2a", 0.6775, 0, 0.899], ["O", "4b", 0.2113, 0.2482, 0.8309], ["O", "4b", 0.1438, 0.234, 0.3171], ["O", "4b", 0.3372, 0.3993, 0.5449], ["O", "4b", 0.4376, 0.0995, 0.1566]], "relaxed_in": "r²SCAN", "starting_structure": "a calculated one from the Materials Project"}, "values": {"largest_r_pm_per_V": 7.15, "largest_n3r_pm_per_V": 83.0, "largest_n3r_over_the_permittivity_along_the_field_pm_per_V": 4.2, "of_the_largest_r": {"light_polarised": "at θ = 9° from z and φ = 180° from x", "field": "at θ = 8° from z and φ = 0° from x", "electrons_part_pm_per_V": 1.12, "ions_part_pm_per_V": 6.03, "clamped_permittivity_along_the_field": 31.4, "vibrations_that_give_most": [{"frequency_cm-1": 80, "part_pm_per_V": 1.79, "kinetic_energy": "80% on O"}, {"frequency_cm-1": 95, "part_pm_per_V": 1.6, "kinetic_energy": "61% on Bi, 24% on O and 15% on V"}, {"frequency_cm-1": 188, "part_pm_per_V": 1.45, "kinetic_energy": "64% on O and 33% on Bi"}]}, "of_the_largest_n3r_over_the_permittivity": {"light_polarised": "at θ = 5° from z and φ = 0° from x", "field": "at θ = 35° from z and φ = 180° from x", "refractive_index": 2.284, "r_pm_per_V": 5.23, "electrons_part_pm_per_V": 0.87, "ions_part_pm_per_V": 4.36, "clamped_permittivity_along_the_field": 14.8, "vibrations_that_give_most": [{"frequency_cm-1": 188, "part_pm_per_V": 1.28, "kinetic_energy": "64% on O and 33% on Bi"}, {"frequency_cm-1": 158, "part_pm_per_V": 1.12, "kinetic_energy": "41% on Bi, 39% on O and 20% on V"}]}, "r_pm_per_V": {"r33": -6.92, "r11": 4.5, "r62": 3.48, "r23": -2.27, "r51": 1.49, "r42": -1.29, "r53": 1.15, "r13": 1.09, "r31": -0.72, "r21": -0.03}, "electrons_parts_pm_per_V": {"r33": -1.17, "r11": 0.51, "r62": 0.78, "r23": -0.75, "r51": 0.44, "r42": -0.78}, "ions_parts_pm_per_V": {"r33": -5.75, "r11": 3.99, "r62": 2.7, "r23": -1.52, "r51": 1.05, "r42": -0.52}, "refractive_indices_for_light_polarised": {"at θ = 50° from z and φ = 180° from x": 2.219, "along b": 2.261, "at θ = 40° from z and φ = 0° from x": 2.32}}, "measured": ["Measured on Bi2VO5.5 (alloy): refractive index 2.42 (visible range, exact wavelength not stated; sol-gel film annealed at 650 C, spectroscopic ellipsometry).", "Measured on Bi2VO5.5 (alloy): refractive index 2.4 (film, at 532 nm)."], "ground_state": {"method": "r²SCAN", "program": "dft", "energy_above_hull_meV_per_atom": 39, "magnetic_order": "none"}, "notes_on_the_results": {"notes": ["The electrons' response keeps r²SCAN's own gap, which is about 2.8 eV on its k-mesh, though a mesh can miss the band edges. The cell is clamped, as above its acoustic resonances, so the part that a piezoelectric strain adds is left out.", "The product n³r is largest for about the same light and field as r.", "The remaining notes are on the crystal's structure and ground state.", "The crystal's relaxation moved far from the starting structure.", "Such an estimate is often off by about 10 meV per atom. The estimate rests on a structure that a learned potential relaxed, and DFT didn't.", "Another structure of this formula, one from the Materials Project in space group P2_1/c, lies 34 meV per atom below the crystal.", "Without spin–orbit coupling, a wide gap in r²SCAN of an oxide of Bi is typically within about 10% of the measured edge of absorption."]}, "run_times": {"this_property": ["r²SCAN DFPT Raman tensors and χ⁽²⁾ with their ground state (17 atoms, 4×4×4 k-mesh, further k-points of its own for the field's response): 2.0 min on 16 vCPUs (Intel Xeon).", "r²SCAN DFPT Γ-point phonons, permittivity and Born charges with their ground state (17 atoms, 60 k-points, further k-points of its own for the field's response): 78 s on 16 vCPUs (AMD EPYC).", "Together these used 53 vCPU-minutes."]}}